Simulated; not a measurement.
{"material": "TaSn₂ on 4H-SiC(000-1)", "family": "contacts to silicon carbide", "design": {"semiconductor": "4H-SiC", "face": "(000-1)", "contact": "TaSn2"}, "name": "TaSn₂ on 4H-SiC(000-1)", "semiconductor": "4H-SiC", "semiconductor_face": "(000-1)", "contact": "TaSn2", "contact_structure": "relaxed from COD 1527604", "contact_space_group": "Fddd", "spin": "none, so any magnetic order is left out", "terminating_element": null, "segregated_element": null, "method": "Periodic cells of alternating semiconductor and contact, each with two interfaces and its own orientation of the contact, which takes the strain. The learned potential PET-MAD chose each cell's endings and arrangement. Our DFT code then relaxed all but the semiconductor's middle in r²SCAN (PAW, 480 eV). A barrier joins r²SCAN's Fermi level to the bulk's HSE06 band edges through the electrostatic potential in that middle, with spin–orbit coupling in the valence edge. It is the named face's, and the interface energy is the mean of that face's and the opposite one's. The interface energy is against the bulk semiconductor and the strained contact, whose strain energy is the learned potential's, at the chemical potentials given, which are in the middle of any range that is left free, and against the pure element for any added atoms. That with no reservoir has each cell at the potentials that favour it least, of those that the two crystals allow. A relaxation has settled once its forces are under 0.12 eV/Å and the next step promises under 0.03 eV, or once they are under 0.35 eV/Å and two steps have gained under 0.03 eV.", "check_against_measurements": {"summary": "This method failed its comparison with measurements on such contacts. Against 8 published barriers of cleanly laid or reacted contacts on bare 6H-SiC, it was 0.39 eV off (root mean square), and 0.18 eV too high on average. Seven more, on oxygen-covered 3C-SiC, were 0.71 eV too low. Over all 15, the difference between two contacts was 0.51 eV off, which is worse than the 0.41 eV of predicting none, and had the right sign in only 12 of 23 pairs that differ by 0.2 eV or more. Most compounds, and interface energies, are unchecked. The calculated gaps are 0.11 to 0.14 eV under the measured ones in Hara's thesis (Kyoto University). So these values are this method's, and aren't known to be a real contact's.", "properties": {}}, "notes": ["with one cell, the barrier is that of the arrangement found, and another search could give a different one", "on this polar face the barrier is rough, as the potential's slope in the semiconductor's middle is followed in a straight line to the face", "every interface is clean and at 0 K; the search lets the outer 3 to 4 Å of each crystal mix, which for a reactive metal can take up most or all of the contact, as that may be only 11 Å thick", "the search is short and can miss the lowest arrangement, and the barriers have no image lowering or band bending", "the k-mesh is shifted to leave out the zone's centre, so states at a band's very edge aren't sampled; a negative barrier means that the Fermi level lies in the band, and its size is rough", "VASP supplied the band edges' small steps from the k-mesh to the true extrema, and the spin–orbit shift", "the search could add or remove outer atoms, so the element that meets the contact needn't be the one that usually ends this face"], "electron_barrier_eV": 1.68, "hole_barrier_eV": 1.45, "hse06_band_gap_eV": 3.14, "interface_energy_J_per_m2": 1.88, "interface_energy_with_no_reservoir_J_per_m2": 1.95, "values_are": "means over the cells", "cells_without_a_result": 0, "barrier_standard_error_eV": 0.27, "barrier_standard_error_is": "from the 0.27 eV by which such a contact's cells usually scatter", "chemical_potentials_against_the_elements_eV": {"Si": -0.36, "C": -0.36, "Ta": -0.11, "Sn": -0.06}, "cells": [{"contact_face": "(001)", "contact_strains_percent": [-6.0, -6.1], "area_angstrom2": 24.6, "formula": "C27Si27Sn12Ta8", "electron_barrier_eV": 1.68, "hole_barrier_eV": 1.45, "interface_energy_J_per_m2": 1.88, "rough_electron_barrier_at_the_opposite_face_eV": 0.82, "k_mesh": [6, 6, 1], "largest_force_eV_per_angstrom": 0.167, "relaxation_settled": true, "thickest_mixed_layer_angstrom": 0.0, "contact_atoms": 20, "contact_atoms_over_3.6_angstrom_from_the_semiconductors": 14, "structure_from_the_learned_potential": {"lattice_angstrom": [[4.614, 2.664, 0.0], [-4.614, 2.664, 0.0], [0.413, -0.438, 39.929]], "species": ["Sn", "Ta", "Ta", "Si", "Si", "Si", "C", "C", "C", "Si", "Si", "Si", "C", "C", "C", "Si", "Si", "Si", "C", "C", "C", "Si", "Si", "Si", "C", "C", "C", "Si", "Si", "Si", "C", "C", "C", "Si", "Si", "Si", "C", "C", "C", "Si", "Si", "Si", "C", "C", "C", "Si", "Si", "Si", "C", "C", "C", "Si", "Si", "Si", "C", "C", "C", "Ta", "Ta", "Sn", "Sn", "Sn", "Sn", "Ta", "Ta", "Sn", "Sn", "Sn", "Sn", "Ta", "Ta", "Sn", "Sn", "Sn"], "cartesian_positions_angstrom": [[-0.17, 3.518, -13.001], [-3.076, 3.602, -12.293], [3.104, 3.535, -12.37], [1.52, 2.681, -10.368], [-1.518, 2.669, -10.358], [0.001, 5.305, -10.368], [-1.537, 0.887, -9.787], [-3.074, 3.553, -9.782], [0.001, 3.553, -9.733], [-1.538, 0.89, -7.873], [-3.077, 3.556, -7.875], [-0.0, 3.554, -7.849], [-3.072, 1.781, -7.261], [-0.001, 1.774, -7.259], [-1.543, 4.445, -7.26], [0.001, 1.775, -5.35], [1.541, 4.443, -5.351], [-1.54, 4.442, -5.351], [1.538, 0.889, -4.726], [-1.538, 0.889, -4.726], [0.0, 3.553, -4.73], [1.538, 0.888, -2.832], [-1.538, 0.888, -2.832], [0.0, 3.552, -2.832], [-1.538, 2.664, -2.209], [0.0, 0.0, -2.209], [1.538, 2.664, -2.209], [-1.538, 2.664, -0.315], [0.0, 0.0, -0.315], [1.538, 2.664, -0.315], [1.538, 0.888, 0.315], [-1.538, 0.888, 0.315], [0.0, 3.552, 0.315], [1.538, 0.888, 2.203], [-1.538, 0.888, 2.203], [0.0, 3.552, 2.203], [0.0, 1.776, 2.826], [1.538, 4.44, 2.826], [-1.538, 4.44, 2.826], [0.0, 1.776, 4.718], [1.538, 4.44, 4.72], [-1.537, 4.44, 4.718], [1.538, 0.89, 5.354], [-1.536, 0.887, 5.355], [-0.001, 3.551, 5.355], [1.537, 0.891, 7.235], [-1.534, 0.885, 7.237], [-0.003, 3.55, 7.236], [1.538, 2.676, 7.861], [-1.55, 2.658, 7.862], [-4.601, 2.657, 7.865], [-1.585, 2.637, 9.76], [1.541, 2.718, 9.759], [-4.565, 2.637, 9.766], [-0.062, 3.516, 10.399], [1.54, 0.962, 10.404], [-1.474, 0.852, 10.398], [-0.0, 1.793, 12.027], [3.063, 1.767, 12.036], [-3.04, 1.708, 13.099], [3.156, 1.644, 14.886], [0.049, 1.596, 14.864], [-3.019, 1.601, 16.188], [1.579, 1.596, 17.345], [-0.721, 2.942, 17.379], [-0.734, 0.279, 18.368], [-2.27, 2.929, 19.875], [0.819, 2.949, 19.871], [-0.726, 0.281, 21.34], [-3.038, 1.607, 22.386], [1.585, 1.608, 22.426], [-0.72, 2.929, 23.224], [0.905, 0.286, 24.974], [2.527, 2.932, 24.843]]}, "structure_relaxed_in_r2scan": {"lattice_angstrom": [[4.614, 2.664, 0.0], [-4.614, 2.664, 0.0], [-0.212, -0.427, 40.018]], "species": ["Sn", "Ta", "Ta", "Si", "Si", "Si", "C", "C", "C", "Si", "Si", "Si", "C", "C", "C", "Si", "Si", "Si", "C", "C", "C", "Si", "Si", "Si", "C", "C", "C", "Si", "Si", "Si", "C", "C", "C", "Si", "Si", "Si", "C", "C", "C", "Si", "Si", "Si", "C", "C", "C", "Si", "Si", "Si", "C", "C", "C", "Si", "Si", "Si", "C", "C", "C", "Ta", "Ta", "Sn", "Sn", "Sn", "Sn", "Ta", "Ta", "Sn", "Sn", "Sn", "Sn", "Ta", "Ta", "Sn", "Sn", "Sn"], "cartesian_positions_angstrom": [[-0.134, 3.507, -13.13], [-3.07, 3.541, -12.33], [3.031, 3.522, -12.361], [1.5, 2.675, -10.38], [-1.532, 2.675, -10.384], [-0.016, 5.299, -10.389], [-1.551, 0.888, -9.765], [-3.09, 3.547, -9.762], [-0.014, 3.55, -9.73], [-1.543, 0.886, -7.872], [-3.081, 3.552, -7.873], [-0.002, 3.556, -7.857], [-3.074, 1.779, -7.246], [-0.007, 1.775, -7.254], [-1.547, 4.44, -7.248], [-0.001, 1.771, -5.355], [1.538, 4.442, -5.349], [-1.539, 4.442, -5.35], [1.537, 0.89, -4.723], [-1.541, 0.89, -4.722], [-0.002, 3.548, -4.728], [1.538, 0.888, -2.832], [-1.538, 0.888, -2.832], [0.0, 3.552, -2.832], [-1.538, 2.664, -2.209], [0.0, 0.0, -2.209], [1.538, 2.664, -2.209], [-1.538, 2.664, -0.315], [0.0, 0.0, -0.315], [1.538, 2.664, -0.315], [1.538, 0.888, 0.315], [-1.538, 0.888, 0.315], [0.0, 3.552, 0.315], [1.538, 0.888, 2.203], [-1.538, 0.888, 2.203], [0.0, 3.552, 2.203], [0.0, 1.776, 2.826], [1.538, 4.44, 2.826], [-1.538, 4.44, 2.826], [-0.003, 1.778, 4.723], [1.543, 4.44, 4.727], [-1.539, 4.434, 4.723], [1.533, 0.892, 5.352], [-1.533, 0.88, 5.351], [0.001, 3.552, 5.351], [1.54, 0.892, 7.244], [-1.531, 0.879, 7.244], [-0.009, 3.546, 7.243], [1.536, 2.682, 7.856], [-1.556, 2.648, 7.859], [-4.593, 2.651, 7.859], [-1.572, 2.635, 9.761], [1.539, 2.699, 9.759], [-4.575, 2.636, 9.762], [-0.06, 3.509, 10.39], [1.541, 0.952, 10.388], [-1.475, 0.845, 10.389], [0.014, 1.77, 12.056], [3.069, 1.774, 12.056], [-3.077, 1.746, 13.044], [3.104, 1.694, 14.858], [0.052, 1.697, 14.857], [-3.06, 1.71, 16.131], [1.565, 1.706, 17.316], [-0.746, 3.032, 17.356], [-0.734, 0.366, 18.329], [-2.28, 3.015, 19.85], [0.806, 3.041, 19.844], [-0.745, 0.367, 21.352], [-3.063, 1.689, 22.345], [1.573, 1.686, 22.409], [-0.737, 2.999, 23.394], [0.879, 0.361, 24.896], [2.403, 3.019, 24.836]]}}], "notes_on_the_results": {"notes": ["the search could add or remove atoms at the chemical potentials given, as if from a reservoir, and the interface energy includes what that gained; had the two crystals been their only source, with pure elements left over, the same cells would give 1.95 J/m², or less if those elements reacted in turn"]}, "run_times": ["structure search with the learned potential PET-MAD (74 atoms): 419 s on 16 vCPUs (AMD EPYC).", "r²SCAN relaxation in our DFT code (74 atoms): 153 s on 16 vCPUs (AMD EPYC).", "r²SCAN single point in our DFT code (74 atoms): 299 s on 16 vCPUs (Intel Xeon)."]}